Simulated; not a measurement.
{"material": "amorphous Si₂Sm₂O₇ on GaN", "family": "amorphous insulators on GaN and silicon carbide", "design": {"channel": "GaN", "host": "Si", "guest": "Sm", "share": 0.5, "nitrogen": 0}, "what": "one cell of amorphous Si₂Sm₂O₇", "formula": "Sm20O70Si20", "method": "Quenched from the melt with the learned potential PET-MAD, which also gave the vibrations, and relaxed with its cell in r²SCAN (our DFT code). The gap with vibrations is from one snapshot, so its difference from the gap at rest is noisy. A gap is at Γ. It passes over one filled level for every 20 anions, and up to as many empty ones that are spread over fewer than ten atoms. The optical permittivity is from r²SCAN in VASP.", "check_against_measurements": {"summary": "Barriers for holes were compared with 18 photoemission values from three groups, mostly of simple oxides on GaN. A change of insulator within one group's values was 0.63 eV off, against 1.03 eV for predicting no change, but among the metal oxides alone it was hardly better than predicting no change. Barriers for electrons failed the same check (1.6 eV off, no better than no change), and oxynitrides, the interface's own dipole and the other properties are unchecked.", "properties": {"barrier for holes": {"bar": "missed, with an error in a change of 0.63 eV, where 0.5 was allowed and predicting no change gives 1.03", "least_change_taken_as_resolved": "0.65 eV"}}, "failed": {"barrier for electrons": "an error in a change of 1.63 eV, against a bar of 0.50 and 1.60 for predicting no change"}}, "known_limit": "Against 12 measured cases on GaN and SiC, ten of this method's conduction edges were within about 0.8 eV, as often high as low. MgO's was about 3 eV too low, and that of an oxide of Al and Ti 1.5 eV too high. So a change in the barrier for electrons between insulators was no better than predicting none. Where our DFT code holds a lanthanide's 4f shell in the core, it uses pslibrary's PAW files with an added f projector. That projector was set by agreement with VASP, so a repeat in VASP isn't wholly independent.", "caveats": ["The learned potential treated Sm as Y. DFT has Sm with its 4f shell in the core, so the edges leave out any 4f levels.", "By our own rule, a cell is partly crystallised if its cations' strongest Bragg peak is over half a perfect crystal's. Glassy ones have 0.15 to 0.4 of it, and some lie between.", "The hybrid's gaps of these glasses can miss those of real films by about 2 eV either way. Silica's is 9.9 eV against a measured 8.9 (Afanas'ev and Stesmans, 2000), and MgO's barriers on GaN are 2.3 eV for holes and 0.1 for electrons, against a measured 1.2 and 2.8 (Supardan and colleagues, 2019)."], "quench_ps": 13.8, "partly_crystallised": false, "density_g_cm3": 4.901, "optical_permittivity_zz": 3.029, "gap_ev": {"r2scan": 4.575, "hse06": 5.627, "dielectric_dependent_pbe0": 7.118, "dielectric_dependent_pbe0_with_vibrations": 6.889}, "cations": {"Si": {"anions_around": 4.0, "median_bond_angstrom": 1.632}, "Sm": {"anions_around": 7.0, "median_bond_angstrom": 2.424}}, "largest_force_left_ev_angstrom": 0.03, "structure_from_learned_potential": {"lattice_angstrom": [[11.645, 0.0, 0.0], [0.0, 11.645, 0.0], [0.0, 0.0, 11.645]], "sites_fractional": [["O", 0.239, 0.6513, 0.8681], ["O", 0.6903, 0.412, 0.6883], ["O", 0.042, 0.8527, 0.1244], ["O", 0.0484, 0.5751, 0.4627], ["O", 0.4526, 0.3259, 0.4146], ["Si", 0.76, 0.2038, 0.3039], ["O", 0.8824, 0.7126, 0.2011], ["O", 0.448, 0.3652, 0.1848], ["O", 0.3405, 0.4679, 0.0093], ["Sm", 0.9505, 0.6725, 0.835], ["O", 0.1723, 0.2943, 0.8482], ["Si", 0.9427, 0.8392, 0.2159], ["O", 0.585, 0.7173, 0.8904], ["O", 0.2867, 0.7201, 0.3778], ["Si", 0.8031, 0.0496, 0.1229], ["O", 0.1051, 0.2848, 0.6272], ["Si", 0.4601, 0.4171, 0.3146], ["Sm", 0.2114, 0.8344, 0.0669], ["Si", 0.2865, 0.9346, 0.8539], ["Sm", 0.2363, 0.0184, 0.5888], ["Si", 0.6216, 0.8289, 0.4033], ["O", 0.5352, 0.5506, 0.0867], ["O", 0.8074, 0.5712, 0.784], ["Si", 0.0958, 0.4891, 0.3678], ["O", 0.8345, 0.3633, 0.8576], ["O", 0.1308, 0.6825, 0.6603], ["O", 0.0396, 0.9481, 0.5695], ["O", 0.7817, 0.0781, 0.7506], ["O", 0.5943, 0.9673, 0.8071], ["O", 0.3994, 0.1888, 0.9335], ["O", 0.7488, 0.0083, 0.0036], ["Si", 0.2536, 0.0471, 0.2688], ["O", 0.085, 0.2005, 0.4072], ["O", 0.2926, 0.4871, 0.6469], ["O", 0.6127, 0.1947, 0.8323], ["O", 0.1445, 0.0913, 0.7312], ["Sm", 0.0026, 0.0264, 0.4053], ["Sm", 0.151, 0.4725, 0.9576], ["Sm", 0.4931, 0.1428, 0.4529], ["O", 0.162, 0.558, 0.2674], ["Sm", 0.0217, 0.2392, 0.2051], ["O", 0.5788, 0.959, 0.3835], ["O", 0.9865, 0.8452, 0.3482], ["O", 0.2821, 0.1919, 0.5258], ["O", 0.2139, 0.0044, 0.9511], ["Sm", 0.8153, 0.1955, 0.9064], ["O", 0.7454, 0.8162, 0.4662], ["Si", 0.4642, 0.4313, 0.0611], ["Sm", 0.4222, 0.657, 0.9536], ["O", 0.6734, 0.2423, 0.4031], ["O", 0.1741, 0.1254, 0.187], ["O", 0.9752, 0.181, 0.808], ["O", 0.8513, 0.9446, 0.2033], ["Sm", 0.3996, 0.8865, 0.3534], ["Si", 0.8193, 0.435, 0.7405], ["O", 0.356, 0.8412, 0.9324], ["Sm", 0.6642, 0.6052, 0.2151], ["Sm", 0.9645, 0.997, 0.7404], ["Si", 0.641, 0.0833, 0.7461], ["O", 0.5777, 0.4899, 0.3317], ["O", 0.9019, 0.8561, 0.8317], ["O", 0.7095, 0.1225, 0.2012], ["Sm", 0.3857, 0.6248, 0.5217], ["Sm", 0.7185, 0.8501, 0.8917], ["O", 0.4534, 0.5404, 0.8063], ["Sm", 0.2322, 0.1875, 0.0003], ["O", 0.9034, 0.1427, 0.0848], ["O", 0.1717, 0.3971, 0.4439], ["O", 0.5389, 0.3576, 0.9673], ["Sm", 0.6258, 0.5972, 0.7455], ["Si", 0.8598, 0.4467, 0.2606], ["O", 0.7022, 0.6114, 0.5578], ["O", 0.0494, 0.5139, 0.8114], ["Si", 0.1, 0.2197, 0.7578], ["O", 0.3955, 0.9684, 0.5186], ["O", 0.818, 0.6941, 0.9898], ["O", 0.8782, 0.1446, 0.3438], ["Si", 0.7584, 0.7348, 0.5822], ["Si", 0.1685, 0.2635, 0.4972], ["Sm", 0.498, 0.8933, 0.6593], ["Si", 0.2842, 0.6269, 0.2712], ["Si", 0.9006, 0.6358, 0.0827], ["Si", 0.2315, 0.7239, 0.7493], ["O", 0.1906, 0.9922, 0.3836], ["O", 0.8146, 0.3183, 0.2328], ["O", 0.3508, 0.7405, 0.6732], ["O", 0.9068, 0.4254, 0.6335], ["Si", 0.4154, 0.4531, 0.7045], ["O", 0.4409, 0.3243, 0.7525], ["O", 0.6046, 0.7621, 0.2824], ["Sm", 0.6728, 0.4343, 0.4994], ["O", 0.578, 0.0862, 0.6227], ["O", 0.3677, 0.5275, 0.3306], ["O", 0.8442, 0.5147, 0.1373], ["O", 0.1136, 0.3252, 0.0748], ["Si", 0.4935, 0.2649, 0.8705], ["O", 0.1848, 0.8548, 0.7856], ["O", 0.995, 0.421, 0.2952], ["O", 0.8927, 0.7334, 0.6158], ["O", 0.3553, 0.9873, 0.7474], ["Sm", 0.0868, 0.4831, 0.6396], ["O", 0.5162, 0.7705, 0.4856], ["O", 0.6791, 0.7864, 0.6865], ["Sm", 0.0354, 0.7576, 0.5097], ["O", 0.3789, 0.0888, 0.3108], ["O", 0.3103, 0.684, 0.1484], ["O", 0.024, 0.6138, 0.0256], ["O", 0.503, 0.4978, 0.5986], ["O", 0.7903, 0.5152, 0.3536], ["O", 0.2909, 0.9298, 0.1984]]}, "structure_after_r2scan": {"lattice_angstrom": [[12.068, 0.503, -0.327], [0.503, 12.084, 0.536], [-0.327, 0.536, 10.946]], "sites_fractional": [["O", 0.1909, 0.7034, 0.8865], ["O", 0.7545, 0.379, 0.778], ["O", 0.9539, 0.8633, 0.0469], ["O", 0.0691, 0.5545, 0.4752], ["O", 0.4521, 0.3085, 0.391], ["Si", 0.7813, 0.2108, 0.3557], ["O", 0.8666, 0.7168, 0.2063], ["O", 0.543, 0.4196, 0.2025], ["O", 0.3776, 0.4834, 0.0166], ["Sm", 0.9773, 0.6752, 0.816], ["O", 0.1416, 0.2698, 0.7851], ["Si", 0.9206, 0.838, 0.1852], ["O", 0.5407, 0.7483, 0.8469], ["O", 0.3281, 0.6931, 0.3756], ["Si", 0.7965, 0.0677, 0.1513], ["O", 0.0731, 0.2934, 0.5607], ["Si", 0.4729, 0.4249, 0.3286], ["Sm", 0.1597, 0.8439, 0.0383], ["Si", 0.2669, 0.9532, 0.8377], ["Sm", 0.2135, 0.9965, 0.5595], ["Si", 0.6184, 0.8251, 0.417], ["O", 0.5729, 0.5619, 0.0346], ["O", 0.8527, 0.5468, 0.8545], ["Si", 0.1033, 0.4923, 0.3597], ["O", 0.9185, 0.3346, 0.9426], ["O", 0.118, 0.7007, 0.6562], ["O", 0.0227, 0.923, 0.5146], ["O", 0.7539, 0.0724, 0.7482], ["O", 0.596, 0.9679, 0.834], ["O", 0.4236, 0.1737, 0.9855], ["O", 0.7464, 0.054, 0.0165], ["Si", 0.2393, 0.0396, 0.2259], ["O", 0.0718, 0.2082, 0.3451], ["O", 0.3211, 0.4923, 0.6453], ["O", 0.5965, 0.1931, 0.8317], ["O", 0.0884, 0.0941, 0.658], ["Sm", 0.0008, 0.0292, 0.3319], ["Sm", 0.1797, 0.5213, 0.0259], ["Sm", 0.4527, 0.1259, 0.4386], ["O", 0.1598, 0.5798, 0.2649], ["Sm", 0.0189, 0.2763, 0.141], ["O", 0.5744, 0.9523, 0.3795], ["O", 0.0256, 0.8345, 0.2827], ["O", 0.2598, 0.1753, 0.4925], ["O", 0.1864, 0.0227, 0.9207], ["Sm", 0.801, 0.2045, 0.8837], ["O", 0.744, 0.7892, 0.4779], ["Si", 0.5067, 0.4475, 0.0545], ["Sm", 0.4025, 0.674, 0.9249], ["O", 0.7001, 0.2745, 0.4397], ["O", 0.1534, 0.1226, 0.1364], ["O", 0.9312, 0.1937, 0.7405], ["O", 0.8345, 0.9418, 0.2256], ["Sm", 0.4004, 0.8739, 0.3316], ["Si", 0.8801, 0.4213, 0.8177], ["O", 0.33, 0.8552, 0.9313], ["Sm", 0.6425, 0.5926, 0.239], ["Sm", 0.9197, 0.0202, 0.6486], ["Si", 0.6179, 0.081, 0.7538], ["O", 0.5476, 0.5128, 0.3991], ["O", 0.9218, 0.8715, 0.7875], ["O", 0.7272, 0.1434, 0.2438], ["Sm", 0.4516, 0.6147, 0.5509], ["Sm", 0.7722, 0.8854, 0.895], ["O", 0.4828, 0.5403, 0.7923], ["Sm", 0.2396, 0.1991, 0.9614], ["O", 0.9135, 0.1256, 0.1372], ["O", 0.1854, 0.3809, 0.3944], ["O", 0.5606, 0.3423, 0.9864], ["Sm", 0.6635, 0.6039, 0.8425], ["Si", 0.8605, 0.4452, 0.2819], ["O", 0.6843, 0.6005, 0.6143], ["O", 0.1042, 0.52, 0.8432], ["Si", 0.0539, 0.2183, 0.6941], ["O", 0.383, 0.9503, 0.5057], ["O", 0.7779, 0.7025, 0.9898], ["O", 0.8692, 0.121, 0.4372], ["Si", 0.7595, 0.7077, 0.6104], ["Si", 0.1509, 0.2569, 0.4468], ["Sm", 0.4898, 0.8858, 0.6938], ["Si", 0.2876, 0.6224, 0.2649], ["Si", 0.8725, 0.6387, 0.0873], ["Si", 0.2095, 0.7502, 0.7433], ["O", 0.1853, 0.994, 0.3523], ["O", 0.8458, 0.3137, 0.2721], ["O", 0.3367, 0.734, 0.7038], ["O", 0.9484, 0.4212, 0.6966], ["Si", 0.4342, 0.4383, 0.7228], ["O", 0.41, 0.3271, 0.8072], ["O", 0.5851, 0.7563, 0.2988], ["Sm", 0.7022, 0.4141, 0.5639], ["O", 0.5493, 0.0816, 0.6254], ["O", 0.3604, 0.5036, 0.2789], ["O", 0.8195, 0.5227, 0.1501], ["O", 0.1642, 0.3434, 0.0601], ["Si", 0.497, 0.2521, 0.9087], ["O", 0.1794, 0.8853, 0.7474], ["O", 0.9951, 0.4515, 0.2819], ["O", 0.8925, 0.676, 0.6172], ["O", 0.3403, 0.0106, 0.7385], ["Sm", 0.1319, 0.455, 0.6701], ["O", 0.5328, 0.7774, 0.5198], ["O", 0.7254, 0.7711, 0.728], ["Sm", 0.0081, 0.7426, 0.4818], ["O", 0.362, 0.0723, 0.2646], ["O", 0.2842, 0.6841, 0.1272], ["O", 0.9958, 0.6205, 0.0415], ["O", 0.5273, 0.422, 0.6235], ["O", 0.7845, 0.4999, 0.3785], ["O", 0.2652, 0.9195, 0.1694]]}, "run_times": ["r²SCAN and HSE06 on the channel's crystal in our DFT code (4 atoms): 11 s on 16 vCPUs (Intel Xeon).", "melt, quench and vibrations of the glass with PET-MAD, 6 runs (110 atoms): 1,749 to 2,078 s each on 4 vCPUs (AMD EPYC).", "r²SCAN relaxation of the glass in our DFT code, 6 runs (110 atoms): 252 to 716 s each on 16 vCPUs (Intel Xeon).", "levels of the glass in our DFT code, once with HSE06 and twice with dielectric-dependent PBE0, 6 runs (110 atoms): 326 to 575 s each on 16 vCPUs (Intel Xeon).", "melt and quench of the insulator on the channel with PET-MAD, 10 runs (287 atoms): 1,503 to 2,145 s each on 16 vCPUs (AMD EPYC).", "r²SCAN relaxation of the stack in our DFT code, 10 runs (377 atoms): 416 to 1,631 s each on 16 vCPUs (Intel Xeon)."]}